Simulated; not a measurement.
{"formula": "Sr2DySbO6", "space_group": "P2_1/c", "property": "band gap under pressure", "method": {"name": "r²SCAN, from cells of slightly less and more volume with the shape and atoms relaxed, at 0 K", "program": "our DFT code", "known_error": "In our tests of r²SCAN on nine mostly stiff crystals without moments, the gap's dE/d ln V was on average 1.0 eV from the measured one and its dE/dP 7 meV per GPa, though a soft crystal's error per GPa can be many times that; none of those tests used our PAW files with 4f in the core."}, "notes": ["With 4f held in the core, the band edges are those of the other electrons, and the real crystal may have a 4f level between them.", "The slopes leave out spin–orbit coupling, which can change them.", "The remaining notes are on the crystal's structure and ground state.", "Dy is calculated as trivalent, with its 4f electrons held in the core, so their moment and levels are left out. Its PAW file is pslibrary's, regenerated with an added f projector that was set by agreement with VASP.", "The gap in r²SCAN is usually too narrow, but the 4f levels that are left out, above all Pr's and Tb's, can really lie inside a wide gap, and make the real one narrower still.", "The ground state's values with spin–orbit coupling are our DFT code's without it, plus the changes that VASP finds in r²SCAN, since our DFT code can't add it with our PAW files that hold 4f electrons in the core."], "caution": "The crystal's structure or ground state is in some doubt; see the notes after the results.", "values": {"gap_slope_with_pressure_meV_per_GPa": 66.2, "gap_slope_with_log_volume_eV": -9.77, "least_direct_gap_slope_with_log_volume_eV": -10.0, "hydrostatic_bulk_modulus_GPa": 148}, "structure": {"cell": {"a": 5.815, "b": 5.865, "c": 10.07, "beta": 125.04}, "sites": [["Sr", "4e", 0.2583, 0.0329, 0.7505], ["Dy", "2a", 0, 0, 0], ["Sb", "2d", 0.5, 0, 0.5], ["O", "4e", 0.1894, 0.02, 0.2651], ["O", "4e", 0.2683, 0.7007, 0.039], ["O", "4e", 0.3437, 0.2279, 0.0413]], "relaxed_in": "r²SCAN", "starting_structure": "a calculated one from the Materials Project"}, "ground_state": {"method": "r²SCAN", "program": "our DFT code", "energy_above_hull_meV_per_atom": 0, "band_gap_eV": 4.72, "band_gap_with_spin_orbit_eV": 4.72, "magnetic_order_without_4f_moments": "none"}, "notes_on_the_results": {"notes": ["With 2% less and more volume (steps of 0.02 in ln V), and the shape and atoms relaxed, the pressure changes by +3.08 and −2.82 GPa, which is a bulk modulus of 148 GPa. Each 1% of volume changes a by 0.31%, b by 0.34% and c by 0.33%, and the angles too.", "The r²SCAN gap changes by +192 meV when squeezed and by −199 meV when stretched, so dE/d ln V is −9.77 eV and dE/dP is 66.2 meV per GPa.", "The least direct gap changes by +202 meV when squeezed and by −198 meV when stretched, so its dE/d ln V is −10.00 eV and its dE/dP is 67.8 meV per GPa.", "The remaining notes are on the crystal's structure and ground state.", "Learned potentials relaxed some other structures of this formula and put them higher, and DFT didn't calculate them, so one may still be lower."]}, "run_times": {"this_property": ["Our DFT code, r²SCAN relaxation in a fixed cell, 7 runs (20 atoms, 150 k-points): from 12 s (3 steps) to 30 s (4 steps) on 16 vCPUs (AMD EPYC), summing to 2.6 min.", "Our DFT code, r²SCAN single point with band energies, 3 runs (20 atoms, 36 k-points, bands at 59 k-points): 7 to 12 s each on 16 vCPUs (AMD EPYC), summing to 30 s.", "Together these used 49 vCPU-minutes."]}}